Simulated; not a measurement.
{"property": "migration barrier, by several methods", "host": "BN", "host_structure": "zinc-blende", "defect": "interstitial Fe", "charge": 0, "unpaired_electrons": 2, "definition": "The highest point of the lowest path that was found on which the guest can travel without end in at least one direction, counted from the defect's lowest form (a form is a relaxed local minimum), at a fixed charge and spin. As for diffusion in equilibrium, the path needn't pass through that form, though a guest that starts there has to get out of it first. The guest may take a host atom's site while that atom stays beside it (within 3.3 Å for the lowest form, unless the path has a lower one, and about 4.7 Å on the way, or 0.3 Å more in the larger cell). It leaves out the energy to form the defect, and any trapping at others. That path is r²SCAN's, for travel in all three dimensions. A rough first look in r²SCAN tried the charges +3, +2, +1 and 0, and set aside +3, for which it had no lowest form that held its carriers. This one was taken as the lowest of the rest over part of the gap. It needn't be the stable one at a given Fermi level.", "in_every_method": "The structures are r²SCAN's, in fixed supercells on the host's r²SCAN lattice, and the other methods' values are at those. A method shares the doubts of those that it builds on. There is no zero-point, thermal or spin–orbit term, and the two functionals have no added dispersion term. The number of unpaired electrons is held.", "check_against_measurements": "Only the two functionals were set against measurements of anything like this defect. The search can miss a lower form or path, which no later method would mend, and a measured barrier can include trapping or be along a harder direction.", "methods": [{"method": "r²SCAN", "program": "dft", "how": "Plane-wave PAW DFT, on the host's r²SCAN lattice, with the supercell fixed and all atoms free. Forms were relaxed from many starts and joined by climbing-image elastic bands, in r²SCAN at 420 eV, in 128 sites with one mean-value k-point. The search then went on from its low forms and hops in 432 sites with the Γ point. In all it took 154 relaxations and 131 bands in r²SCAN. r²SCAN's barrier is from single points on the deciding structures, at 520 eV with one mean-value k-point. Those runs were made earlier, and aren't among the times below.", "known_error": "It missed 10 loosely measured barriers of interstitials, most in nitrides, by 0.43 eV on average (at worst 1.15 too low).", "barrier_eV": 1.19}, {"method": "HSE06", "program": "dft", "how": "r²SCAN's value, plus the change from r²SCAN to HSE06 in self-consistent single points, in 128 sites at 520 eV with one mean-value k-point.", "known_error": "With its own structures it did about as well as r²SCAN on those.", "barrier_eV": 0.99}, {"method": "RPA+ on r²SCAN's orbitals", "program": "dft", "how": "r²SCAN's value, plus the change from r²SCAN to exact exchange with random-phase correlation and a local short-range correction, evaluated once on r²SCAN's orbitals. That is for the whole cell of 128 sites at 500 eV, without the cores' correlation, at the one k-point (½, ½, 0).", "known_error": "It wasn't checked on this sort of defect, and was no nearer than r²SCAN to other guests' measured barriers. Another k-point moved its change by up to 0.24 eV in a test with a small gap, and by 0.03 or less in four others.", "barrier_eV": 0.99, "each_run_with_its_scf": ["19.9 minutes on 32 vCPUs, with 27 GiB", "21.5 minutes on 32 vCPUs, with 27 GiB"]}, {"method": "RPA+ on HSE06's orbitals", "program": "dft", "how": "HSE06's value, plus the change from HSE06 to exact exchange with random-phase correlation and a local short-range correction, evaluated once on HSE06's orbitals. That is for the whole cell of 128 sites at 500 eV, without the cores' correlation, at the one k-point (½, ½, 0).", "known_error": "It wasn't checked on this sort of defect, and was no nearer than r²SCAN to other guests' measured barriers. Other k-points moved its change by up to 0.05 eV in five hops in Si and Ge.", "barrier_eV": 1.03, "each_run_with_its_scf": ["23.5 minutes on 32 vCPUs, with 34 GiB", "25.9 minutes on 32 vCPUs, with 34 GiB"]}, {"method": "CCSD(T) embedded in RPA+", "program": "dft", "how": "The value in RPA+ on HSE06's orbitals, plus the change when coupled cluster with singles, doubles and perturbative triples replaces it for 40 electrons on and around 1 Fe, 4 B and 3 N, in the same cell and at the same k-point. It keeps about 8 to 11 virtual natural orbitals for each occupied one, with an MP2 correction for more. The rest of the crystal stays in RPA+.", "known_error": "It wasn't checked on this sort of defect, and was no nearer than r²SCAN to other guests' measured barriers. A larger region or more virtual orbitals moved it by up to 0.03 eV in five simple closed-shell hops.", "barrier_eV": 1.03, "each_run_with_its_scf_and_rpa": ["46.4 minutes on 32 vCPUs, with 34 GiB", "49.2 minutes on 32 vCPUs, with 34 GiB"]}], "warnings_in_those_runs": {"correlation_precision": "With these settings, the correlated method runs partly below double precision."}, "structures": {"about": "r²SCAN's places in the smaller cell, in Å, of the atoms near the change, at the minimum and then at the saddle, where like atoms are paired by nearness. The saddle needn't lie beside the minimum, so the arrows needn't show a single hop, and an atom's periodic image may be nearer to the guest than the place that is shown. A star marks CCSD(T)'s region.", "unit_cell_ang": [[3.61, 0.0, 0.0], [0.0, 3.61, 0.0], [0.0, 0.0, 3.61]], "supercell_ang": [[0.0, 7.219, 7.219], [7.219, 0.0, 7.219], [7.219, 7.219, 0.0]], "atoms": ["Fe* 0.00 0.00 0.00 → -0.27 -0.36 0.22", "B* -0.69 -1.04 -1.27 → -0.66 -1.12 -1.32", "B* 1.27 -0.68 1.04 → 1.28 -0.65 1.07", "B* -1.04 1.26 0.68 → -0.99 1.30 0.67", "N* 0.06 -1.88 -0.28 → 0.07 -2.00 -0.39", "N* -1.88 0.28 -0.06 → -1.90 0.37 -0.05", "N* 0.27 0.07 1.88 → 0.30 0.12 1.90", "B* 1.07 1.07 -1.07 → 1.01 1.04 -1.01", "N 2.04 0.15 -0.09 → 1.96 0.16 -0.09", "N 0.14 0.09 -2.04 → 0.14 0.09 -1.98", "N 0.09 2.05 -0.15 → 0.10 2.03 -0.15", "N -1.66 -1.65 1.65 → -1.64 -1.64 1.63", "B -0.79 -2.61 0.73 → -0.77 -2.65 0.69", "B -2.61 -0.73 0.78 → -2.62 -0.70 0.77", "B -0.73 -0.78 2.61 → -0.72 -0.77 2.63", "B 1.05 -2.63 -1.06 → 1.09 -2.68 -1.10", "N -1.73 -1.72 -2.00 → -1.74 -1.75 -2.03", "B 1.06 1.05 2.63 → 1.08 1.08 2.65", "B -2.63 1.06 -1.05 → -2.63 1.09 -1.06", "N 1.99 -1.72 1.72 → 2.00 -1.72 1.73", "B 2.86 -0.78 -1.03 → 2.83 -0.78 -1.02", "B 1.02 2.86 0.78 → 1.03 2.87 0.78", "B -0.78 1.03 -2.86 → -0.79 1.02 -2.84", "N -1.72 2.00 1.72 → -1.71 2.00 1.72", "B 2.88 1.06 0.79 → 2.86 1.06 0.79", "B 1.06 -0.79 -2.88 → 1.05 -0.79 -2.86", "B -0.79 2.88 -1.06 → -0.79 2.89 -1.06", "N 1.94 -1.68 -1.94 → 1.96 -1.69 -1.96", "N 1.94 1.95 1.68 → 1.95 1.96 1.68", "N -1.68 1.95 -1.95 → -1.68 1.96 -1.96"]}, "run_times": ["r²SCAN single point, in the DFT code, 2 runs (129 atoms): 14 to 16 s each on 16 vCPUs (AMD EPYC).", "HSE06 single point, in the DFT code, 2 runs (129 atoms): 50 to 81 s each on 16 vCPUs (AMD EPYC).", "RPA+ single point on r²SCAN's orbitals, in the DFT code, 2 runs (129 atoms): 1,195 to 1,292 s each on 32 vCPUs (AMD EPYC).", "RPA+ single point on HSE06's orbitals, in the DFT code, 2 runs (129 atoms): 1,410 to 1,556 s each on 32 vCPUs (AMD EPYC).", "CCSD(T) within RPA+ single point on HSE06's orbitals, in the DFT code, 2 runs (129 atoms): 2,786 to 2,952 s each on 32 vCPUs (AMD EPYC)."]}